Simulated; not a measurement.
{"formula": "NaSr2OsO6", "space_group": "P2_1/c", "property": "relaxed structure and formation energy", "method": {"name": "r²SCAN", "program": "dft", "known_error": "On oxides and halides in our tests, it missed measured formation enthalpies by 0.07 eV per atom and volumes by 1% on average. Its competing phases and elements may have used any of our builds. Put on one zero, their energies agreed within 0.13 meV per atom in nine of ten, but about one magnetic run in fifty ended in another state."}, "notes": ["A learned potential took the relaxation's first steps, and DFT finished it. No distortion of lower symmetry was looked for, except any that an order of spins or orbitals brings, so the crystal may be unstable against one.", "The values with spin–orbit coupling rest on a further run, with no atom moved and the spins started along c. All the others leave it out.", "The hull is built from a list of measured and predicted phases of these elements, in the same method. Most of those were relaxed by a learned potential and then loosely by DFT, which in a few left the potential's cell as it was.", "In our tests the cohesive energies of 22 transition metals missed by 0.4 eV per atom on average, and a compound carries its elements' errors in proportion.", "A label such as O1 counts that element's sites, in the structure's order.", "The formation energy is relative to bcc Na, fcc Sr (ferromagnetic in r²SCAN, unlike the real metal; the moments lower that metal by about 8 meV per Sr atom), hcp Os and O₂ molecules.", "Without a U, r²SCAN can turn an insulating oxide or halide with moments into a metal.", "The magnetic orders were compared without spin–orbit coupling, which is strong on Os, and can change which is lowest.", "r²SCAN can give a metal moments that are too large, or that the real one lacks, and can choose the wrong order."], "caution": "Some of these results are doubtful; see the notes after them.", "structure": {"cell": {"a": 5.665, "b": 5.828, "c": 9.935, "beta": 125.24}, "sites": [["Na", "2a", 0, 0, 0], ["Sr", "4e", 0.2567, 0.0521, 0.7462], ["Os", "2d", 0.5, 0, 0.5], ["O", "4e", 0.1967, 0.0221, 0.273], ["O", "4e", 0.2635, 0.6801, 0.0371], ["O", "4e", 0.3697, 0.2347, 0.042]], "relaxed_in": "r²SCAN", "before_relaxation": {"source": "a calculated one from the Open Quantum Materials Database", "space_group": "P2_1/c", "cell": {"a": 5.681, "b": 5.809, "c": 9.863, "beta": 125.14}, "sites": [["Na", "2a", 0, 0, 0], ["Sr", "4e", 0.2593, 0.0495, 0.7476], ["Os", "2d", 0.5, 0, 0.5], ["O", "4e", 0.1893, 0.0244, 0.2729], ["O", "4e", 0.2714, 0.6872, 0.0403], ["O", "4e", 0.3664, 0.2326, 0.0478]]}}, "values": {"formation_energy_eV_per_atom": -2.179, "energy_above_hull_meV_per_atom": 0, "cohesive_energy_eV_per_atom": 5.16, "band_gap_eV": 0.0, "states_at_fermi_level_per_eV_per_atom": 0.2, "unenhanced_sommerfeld_coefficient_mJ_per_K2_per_mol_of_atoms": 0.46, "density_g_per_cm3": 6.01, "volume_Å3_per_atom": 13.4, "magnetic_order": "ferromagnetic", "kind_of_order_is_decided_in_this_method": true, "net_moment_μB_per_formula_unit": 1.0, "formation_energy_with_spin_orbit_eV_per_atom": -2.184, "band_gap_with_spin_orbit_eV": 0.0, "states_at_fermi_level_with_spin_orbit_per_eV_per_atom": 0.19, "dimensions_of_bonding": 3, "is_polar": false, "nearest_neighbours_Å": {"Os–O": 1.86, "Na–O": 2.26, "Sr–O": 2.5}, "neighbours": {"Na": "6 O (2 at 2.26, 2 at 2.28 and 2 at 2.33 Å) [NaO₆ octahedron]", "Sr": "8 O at 2.50 to 2.83 Å [1 more O at 3.24 Å]", "Os": "6 O (2 at 1.86, 2 at 1.89 and 2 at 1.90 Å) [OsO₆ octahedron]", "O1": "1 Os at 1.89 Å, 1 Na at 2.26 Å and 2 Sr at 2.50 and 2.54 Å", "O2": "1 Os at 1.90 Å, 1 Na at 2.28 Å and 3 Sr (1 at 2.50, 1 at 2.76 and 1 at 2.78 Å)", "O3": "1 Os at 1.86 Å, 1 Na at 2.33 Å and 3 Sr (1 at 2.56, 1 at 2.75 and 1 at 2.83 Å)"}, "shortest_distances_of_other_pairs_Å": {"Na–Sr": 3.29, "Sr–Os": 3.33, "Sr–Sr": 3.98}, "lowest_mixture_of_other_formulas": [{"formula": "Sr11Os4O24", "space_group": "I4_1/a", "share_of_atoms": 0.52, "formation_energy_eV_per_atom": -2.4, "structure_is_from": "the Materials Project"}, {"formula": "Na5OsO6", "space_group": "C2/m", "share_of_atoms": 0.24, "formation_energy_eV_per_atom": -1.619, "structure_is_from": "the Materials Project"}, {"formula": "Sr2OsO6", "space_group": "P-3", "share_of_atoms": 0.24, "formation_energy_eV_per_atom": -2.091, "structure_is_by_analogy": true}], "energy_above_that_mixture_meV_per_atom": -40}, "notes_on_the_results": {"notes": ["The states at the Fermi level are averaged over about 0.1 eV. Its bands overlap so little that this average may be what gives it most of them, so they and the Sommerfeld coefficient are only rough.", "Through its 6 O, Na shares faces with 2 Sr, edges with 4 Sr, and corners with 2 Sr and 6 Os. Through its 8 O, Sr shares faces with 1 Na and 1 Os, edges with 2 Na, 4 Sr and 2 Os, and corners with 1 Na, 6 Sr and 1 Os. Through its 6 O, Os shares faces with 2 Sr, edges with 4 Sr, and corners with 6 Na and 2 Sr.", "Learned potentials relaxed some other structures of this formula and put them higher, and DFT didn't calculate them, so one may still be lower. The nearest is in space group Fm-3m, and is estimated to lie about 40 meV per atom higher.", "The relaxed crystal is itself among the listed phases, one from OQMD.", "Any gap is under 0.05 eV, as the valence and conduction bands touch or nearly do. They are at most 0.02 eV apart.", "With spin–orbit coupling any gap is at most 0.04 eV."]}, "run_times": {"relaxation_and_ground_state": ["r²SCAN single point, 2 runs (20 atoms): 19 s (96 k-points, light settings) and 25 s (36 k-points, spin-polarised) on 4 vCPUs (AMD EPYC).", "r²SCAN single point, 16 runs (spin-polarised): from 10 s (20 atoms, 96 k-points, light settings) to 99 s (40 atoms, 168 k-points) on 16 vCPUs, summing to 8.2 min.", "r²SCAN relaxation (20 atoms, 150 k-points, spin-polarised, 11 steps): 72 s on 16 vCPUs (AMD EPYC).", "r²SCAN single point with band energies, 3 runs (20 atoms, 336 k-points, spin-polarised): from 37 s (bands at 15 k-points) to 66 s (bands at 226 k-points) on 16 vCPUs (AMD EPYC), summing to 2.4 min.", "r²SCAN single point with density of states (20 atoms, 80 k-points, 640-point k-mesh for the density of states, spin-polarised): 53 s on 16 vCPUs (AMD EPYC).", "r²SCAN+SOC single point with density of states (20 atoms, 80 k-points, 640-point k-mesh for the density of states): 6.1 min on 16 vCPUs (AMD EPYC).", "r²SCAN+SOC single point with band energies (20 atoms, 80 k-points, bands at 20 k-points): 3.0 min on 16 vCPUs (AMD EPYC).", "Together these used 5.8 vCPU-hours."]}}